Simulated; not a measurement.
{"formula": "NiPt3Si4", "space_group": "P2_1/m", "property": "Bader charges", "method": {"name": "r²SCAN, with Bader's analysis of the density", "program": "our DFT code", "known_error": "In our tests on over 100 crystals, our DFT code's and VASP's mean charges of an element differed by 0.01 e in the median, and by about 0.3 e at most, in perchlorates, where our DFT code's match a calculation with all the electrons."}, "notes": ["Sites are numbered by element in the order of the structure's list, and are given only where an element's atoms differ by 0.05 e or more.", "A Bader charge is not an oxidation state: in a salt it's usually smaller, and in an alloy it also counts how the atoms share the space.", "Our own script averages the atoms' charges, and gives any maximum of the density on a bond between two like atoms of a non-metal or metalloid to those atoms.", "Electrons between the atoms, as in an electride, count as an atom's unless the density has a maximum there.", "The values leave out spin–orbit coupling."], "structure": {"cell": {"a": 5.475, "b": 3.542, "c": 11.809, "beta": 90.08}, "sites": [["Ni", "2e", 0.002, 0.25, 0.3491], ["Pt", "2e", 0.5013, 0.25, 0.9006], ["Pt", "2e", 0.503, 0.25, 0.4035], ["Pt", "2e", 0.9995, 0.25, 0.841], ["Si", "2e", 0.306, 0.25, 0.7001], ["Si", "2e", 0.3152, 0.25, 0.217], ["Si", "2e", 0.82, 0.25, 0.0419], ["Si", "2e", 0.8422, 0.25, 0.5395]], "relaxed_in": "r²SCAN", "starting_structure": "an ordered model of a disordered alloy, made by putting other elements into a structure from the Materials Project or the Crystallography Open Database and relaxing it with the learned potential PET-OMat"}, "values": {"mean_charges_e": {"Ni": -0.23, "Pt": -1.26, "Si": 1.0}, "charges_of_unlike_sites_e": {"Pt1": -1.12, "Pt2": -1.41, "Pt3": -1.25, "Si1": 1.24, "Si2": 1.09, "Si3": 1.1, "Si4": 0.58}, "mean_basin_volumes_Å3": {"Ni": 11.8, "Pt": 19.8, "Si": 10.8}}, "ground_state": {"method": "r²SCAN", "program": "our DFT code", "energy_above_hull_meV_per_atom": 5, "magnetic_order": "none"}, "run_times": {"this_property": ["Our DFT code, r²SCAN single point with Bader charges (16 atoms, 360 k-points): 19 s on 16 vCPUs (AMD EPYC)."]}}